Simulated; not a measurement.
{"formula": "LiMnFeF6", "space_group": "P321", "property": "surface energy and band edges", "of": {"face": "(1 1 -2 0)", "terminations": ["half a plane of F, with Li2F2 at 0.14 Å beneath it as cut", "half a plane of F, with Li at 0.36 Å beneath it as cut"]}, "method": {"name": "r²SCAN+U (U = 1.7 eV on Mn and 2.5 eV on Fe) on a slab, with HSE06 for the band edges that are marked so", "program": "dft", "known_error": "Magnets with a gap are untested, and on ten faces of other crystals ionisation energies were on average 0.8 eV too low in r²SCAN and 0.4 eV off in HSE06, and up to 1.7 and 1.1 too low. No slab in those tests had a U."}, "notes": ["The slab was started in the crystal's magnetic order, and no other was tried at the face.", "The band edges are the crystal's own, and leave out the face's states in the gap, which either side may hold.", "The moments are sizes, for each element's outermost atoms, however deep those lie. Each is within a sphere whose radius is about 0.4 of its atom's shortest bond, so a change in that bond at the face changes the value by that alone.", "The cut leaves half of one plane on each side, and a face that ends in a whole plane can have very different values.", "The cut breaks 8.4 Li–F (2.08 to 2.15 Å), 5.6 Mn–F (2.07 to 2.17 Å) and 2.8 Fe–F (1.94 Å) bonds per nm², for the two new faces together.", "The slab's two sides differ, so its energy and stress are their means, and any pair of numbers is in the order of the terminations.", "With a U, the d or f electrons at a face may have several states, and no other was sought.", "The slab is bare and stoichiometric. A learned potential (PET-OMat) chose its cut and starting positions, from which r²SCAN+U relaxed it, with its middle held. A reconstruction may have been missed.", "The remaining notes are on the crystal's structure and ground state.", "In our tests on five chlorides and bromides, the gap in r²SCAN with a U was up to 1.5 eV too narrow. We have tested no fluoride, whose gap may be several eV too narrow.", "r²SCAN+U can choose the wrong magnetic order, or give one to a crystal that really has none."], "caution": "The crystal's structure or ground state is in some doubt; see the notes after the results.", "structure": {"cell": {"a": 8.715, "c": 4.721}, "sites": [["Li", "3e", 0.2959, 0, 0], ["Mn", "3f", 0.6367, 0, 0.5], ["Fe", "1b", 0, 0, 0.5], ["Fe", "2d", "1/3", "2/3", 0.9997], ["F", "6g", 0.0993, 0.8849, 0.7271], ["F", "6g", 0.1213, 0.5415, 0.7697], ["F", "6g", 0.2213, 0.7689, 0.2265]], "relaxed_in": "r²SCAN+U (U = 1.7 eV on Mn and 2.5 eV on Fe)", "starting_structure": "a calculated one from the Materials Project", "slab": {"atoms": 135, "thickness_A": 21.8, "surface_cell": {"a": 4.72, "b": 15.09, "gamma": 90.0}}}, "values": {"mean_surface_energy_J_per_m2": 0.62, "ionisation_energy_eV": [7.41, 7.05], "electron_affinity_eV": [5.33, 4.97], "ionisation_energy_hse06_eV": [8.16, 7.8], "electron_affinity_hse06_eV": [5.0, 4.64], "filled_surface_states_above_valence_top_eV": 0.42, "mean_tensile_surface_stress_averaged_over_directions_N_per_m": 0.1, "outer_atoms_move_out_from_slab_middle_A": [{"F": -0.01}, {"F": -0.12}], "moment_within_spheres_of_topmost_atoms_μB": [{"Fe": 3.94, "Mn": 4.2}, {"Fe": 4.04, "Mn": 4.01}], "their_moment_within_spheres_in_the_crystal_μB": [{"Fe": 4.07, "Mn": 4.21}, {"Fe": 4.07, "Mn": 4.21}]}, "ground_state": {"method": "r²SCAN+U", "program": "dft", "energy_above_hull_meV_per_atom": 12, "magnetic_order": "ferrimagnetic"}, "notes_on_the_results": {"notes": ["The remaining notes are on the crystal's structure and ground state.", "The crystal lies 12 meV per atom above another structure of this formula, one from the Materials Project in space group P321 too but with its atoms arranged differently."]}, "run_times": {"this_property": ["The learned potential PET-OMat, first guess at the structure, which DFT may not use (27 atoms): 7 s on 4 vCPUs (Intel Xeon).", "The learned potential PET-OMat, screening and relaxations of candidate slabs, 7 runs: from 12 s (at most 96 atoms) to 12 min (at most 200 atoms, 9 faces) on 16 vCPUs (AMD EPYC), summing to 24 min.", "r²SCAN+U single point, 13 runs (spin-polarised): from 22 s (54 atoms, 6 k-points, cell with vacuum) to 22 min (135 atoms, 48 k-points, cell with vacuum) on 16 vCPUs, summing to 69 min.", "r²SCAN+U single point, 4 runs (spin-polarised): from 35 s (27 atoms, 60 k-points) to 6.3 min (81 atoms, 10 k-points, cell with vacuum) on 4 vCPUs, summing to 9.0 min.", "r²SCAN+U single point, 3 runs (spin-polarised, cell with vacuum): from 13 min (135 atoms, 42 k-points) to 41 min (162 atoms, 36 k-points) on 32 vCPUs, summing to 84 min.", "r²SCAN+U single point, 2 runs (27 atoms, spin-polarised): 13 s (714 k-points) and 14 s (756 k-points) on one H100 GPU.", "r²SCAN+U relaxation in a fixed cell, 4 runs (8 k-points, spin-polarised, cell with vacuum): from 69 s (54 atoms, 6 steps) to 4.5 min (135 atoms, 6 steps) on 16 vCPUs, summing to 9.9 min.", "r²SCAN+U single point with band energies, 2 runs (bands at 22 k-points, spin-polarised, cell with vacuum): 2.6 min (81 atoms, 15 k-points) and 4.1 min (135 atoms, 10 k-points) on 16 vCPUs (AMD EPYC).", "r²SCAN+U single point with band energies (27 atoms, 36 k-points, bands at 1 k-point, spin-polarised): 33 s on 4 vCPUs (Intel Xeon).", "HSE06 single point with band energies (27 atoms, 36 k-points, bands at 5 k-points, spin-polarised): 1.9 min on 16 vCPUs (AMD EPYC).", "HSE06 single point, 2 runs (spin-polarised, cell with vacuum): 2.7 min (81 atoms, 3 k-points) and 2.9 min (54 atoms, 6 k-points) on 16 vCPUs (AMD EPYC).", "Together these used 77 vCPU-hours and 27 s of an H100.", "These runs were for 6 cuts of its faces together."]}}